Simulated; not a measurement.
{"formula": "C14H8N2O4", "space_group": "Pc", "property": "effective masses", "method": {"name": "r²SCAN+rVV10 without spin–orbit coupling or phonons, as the bare bands' conductivity masses, averaged over each edge's carriers at 300 K", "program": "The DFT code and BoltzTraP2 26.3.1"}, "notes": ["A carrier's mass is the harmonic mean over directions.", "The distance to the next band is the least at one k-point, among the states within 0.1 eV of the edge.", "A density-of-states mass gives the effective density of states at 300 K, and can lie under the conductivity mass where a band isn't parabolic.", "Values are capped at 50 mₑ. A heavier mass is only rough, and the interpolation's noise can make it far too light.", "Coordinates of k are in the reciprocal axes of the conventional cell.", "The remaining notes are on the crystal's structure and ground state.", "In a crystal of molecules, the gap in r²SCAN+rVV10 was typically 35 to 45% narrower than by G₀W₀ in our tests."], "values": {"electron_mass_mₑ": 11, "electron_masses_by_direction_mₑ": {"along b": 5.6, "along c": 12, "normal to the bc plane": "over 50"}, "electron_density_of_states_mass_mₑ": 7.3, "effective_density_of_conduction_states_at_300_K_per_cm3": 5e+20, "conduction_bottom_at": "zone-boundary point k = (0.5, 0, 0)", "distance_to_the_next_conduction_band_eV": 0.0, "hole_mass_mₑ": 6.3, "hole_masses_by_direction_mₑ": {"along a": 2.7, "normal to the ab plane": 16, "along b": 23}, "hole_density_of_states_mass_mₑ": 6.0, "effective_density_of_valence_states_at_300_K_per_cm3": 3.7e+20, "valence_top_at": "zone-boundary point k = (0.5, 0, 0)", "distance_to_the_next_valence_band_eV": 0.0}, "structure": {"cell": {"a": 12.748, "b": 6.171, "c": 7.097, "beta": 96.13}, "sites": [["C", "2a", 0, 0.0135, 0], ["C", "2a", 0.0314, 0.3607, 0.4292], ["C", "2a", 0.1079, 0.0367, 0.0406], ["C", "2a", 0.1381, 0.3218, 0.4752], ["C", "2a", 0.3801, 0.1592, 0.1885], ["C", "2a", 0.4893, 0.2265, 0.2639], ["C", "2a", 0.5027, 0.4363, 0.3374], ["C", "2a", 0.5757, 0.0883, 0.2549], ["C", "2a", 0.6021, 0.487, 0.9063], ["C", "2a", 0.6741, 0.1685, 0.321], ["C", "2a", 0.6868, 0.3755, 0.397], ["C", "2a", 0.7795, 0.0684, 0.3233], ["C", "2a", 0.7997, 0.41, 0.4598], ["C", "2a", 0.961, 0.1899, 0.4442], ["H", "2a", 0.0037, 0.5188, 0.3809], ["H", "2a", 0.1432, 0.1901, 0.0866], ["H", "2a", 0.1961, 0.4493, 0.4675], ["H", "2a", 0.2906, 0.0822, 0.5959], ["H", "2a", 0.4334, 0.462, 0.8379], ["H", "2a", 0.565, 0.0728, 0.6951], ["H", "2a", 0.6134, 0.3253, 0.9637], ["H", "2a", 0.9477, 0.149, 0.0141], ["O", "2a", 0.3086, 0.2921, 0.1673], ["O", "2a", 0.3705, 0.0478, 0.648], ["O", "2a", 0.8017, 0.1077, 0.7644], ["O", "2a", 0.8411, 0.4393, 0.0472], ["N", "2a", 0.1758, 0.127, 0.5305], ["N", "2a", 0.8521, 0.2228, 0.4054]], "relaxed_in": "r²SCAN+rVV10", "starting_structure": "a measured one from the Crystallography Open Database"}, "ground_state": {"method": "r²SCAN+rVV10", "program": "dft", "energy_above_hull_meV_per_atom": 229, "magnetic_order": "none"}, "notes_on_the_results": {"notes": ["Electrons, whose edge lies at the zone-boundary point k = (0.5, 0, 0): 5.60 mₑ along b, 12.0 along c and 710 normal to the bc plane, with a harmonic mean of 11.4. Their density-of-states mass, with all bands and valleys, is 7.33 mₑ. At the edge's own wavevector, the next band lies 0.08 eV higher. Among the states within 0.1 eV of the edge, that vertical distance falls to zero.", "The remaining notes are on the crystal's structure and ground state.", "Its volume ends 9% smaller than in the measured structure from which it began. The calculation leaves out thermal and zero-point expansion."], "on_the_method": {"known_error": "We have no test on crystals of molecules or on bands as narrow as its electrons' and holes', whose masses depend strongly on the functional, and whose real carriers often hop as small polarons."}}, "run_times": {"this_property": ["r²SCAN+rVV10 single point with band energies, 5 runs (56 atoms, 18 k-points): from 16 s (bands at 33 k-points) to 59 s (bands at 320 k-points) on 16 vCPUs (AMD EPYC), summing to 3.2 min.", "BoltzTraP2, band interpolation and Boltzmann transport (56 atoms, 10 bands, 253 irreducible k-points): 5 s on 4 vCPUs (AMD EPYC).", "Together these used 52 vCPU-minutes."]}}